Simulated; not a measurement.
{"series": "Ions by the loss of X from Sn(OH)X3, in the gas", "what_changes": "the ligand X", "about": "These values are gathered from the members' own records, and the series may have further members that aren't given here. A pair of members is compared in the methods that have both. The methods disagree on it if two put it in opposite orders, each by more than any stated margin, and it's otherwise too close to tell if one is within that margin. Signs are counted likewise. A percentage is null where the mean size is within the margin. Agreement between methods doesn't show that they're right.", "quantities": [{"quantity": "the threshold at 0 K of dissociative attachment, with the electron on what is lost, in eV", "methods_and_checks": ["A threshold is the least energy that an electron has to bring for the parts at rest, with no barrier or resonance calculated, and a negative one means that the step gives out energy. Single points in PySCF, in a triple-zeta basis with diffuse functions (quadruple zeta for CCSD(T)), on ωB97X-D3(BJ) structures, with a shared spin–orbit shift and, unless the value is vertical, zero-point energy. A member may never have been made. Each ion has the lowest form that any start reached. Other isomers weren't searched for, and may lie lower. Thresholds of attachment aren't checked against measurements."], "members": [{"member": "e⁻ + SnH3(OH) → SnH2(OH) + H⁻ (X = H)", "ωB97M-V": 2.37, "PBE0-D3(BJ)": 2.43, "r²SCAN-D4": 2.32, "B2GP-PLYP-D3(BJ)": 2.56, "CCSD(T)": 2.45}, {"member": "e⁻ + SnMe3(OH) → SnMe2(OH) + CH3⁻ (X = Me)", "ωB97M-V": 2.88, "PBE0-D3(BJ)": 2.9, "r²SCAN-D4": 2.75, "B2GP-PLYP-D3(BJ)": 2.91, "CCSD(T)": 2.91}, {"member": "e⁻ + SnF3(OH) → SnF2(OH) + F⁻ (X = F)", "ωB97M-V": 1.26, "PBE0-D3(BJ)": 1.23, "r²SCAN-D4": 1.24, "B2GP-PLYP-D3(BJ)": 1.23, "CCSD(T)": 1.41}, {"member": "e⁻ + SnCl3(OH) → SnCl2(OH) + Cl⁻ (X = Cl)", "ωB97M-V": 0.02, "PBE0-D3(BJ)": 0.01, "r²SCAN-D4": -0.07, "B2GP-PLYP-D3(BJ)": 0.03, "CCSD(T)": 0.12}], "agreement": {"margin": 0.05, "all methods": {"on_each_member's_sign": {"agree": 3, "disagree": 1}, "on_each_pair's_order": {"agree": 6, "disagree": 0}}, "PBE0-D3(BJ) against ωB97M-V": {"on_each_member's_sign": {"agree": 3, "disagree": 0, "too_close_to_tell": 1}, "on_each_pair's_order": {"agree": 6, "disagree": 0}, "mean_difference": 0.01, "mean_absolute_difference_as_percent_of_the_mean_size": 1.8, "mean_absolute_difference_in_changes_between_members_as_percent_of_their_mean_size": 3.1}, "r²SCAN-D4 against ωB97M-V": {"on_each_member's_sign": {"agree": 3, "disagree": 0, "too_close_to_tell": 1}, "on_each_pair's_order": {"agree": 6, "disagree": 0}, "mean_difference": -0.0725, "mean_absolute_difference_as_percent_of_the_mean_size": 4.4, "mean_absolute_difference_in_changes_between_members_as_percent_of_their_mean_size": 3.8}, "B2GP-PLYP-D3(BJ) against ωB97M-V": {"on_each_member's_sign": {"agree": 3, "disagree": 0, "too_close_to_tell": 1}, "on_each_pair's_order": {"agree": 6, "disagree": 0}, "mean_difference": 0.05, "mean_absolute_difference_as_percent_of_the_mean_size": 4.0, "mean_absolute_difference_in_changes_between_members_as_percent_of_their_mean_size": 7.0}, "CCSD(T) against ωB97M-V": {"on_each_member's_sign": {"agree": 3, "disagree": 0, "too_close_to_tell": 1}, "on_each_pair's_order": {"agree": 6, "disagree": 0}, "mean_difference": 0.09, "mean_absolute_difference_as_percent_of_the_mean_size": 5.5, "mean_absolute_difference_in_changes_between_members_as_percent_of_their_mean_size": 3.9}}}, {"quantity": "the threshold at 0 K of dissociative ionisation, in eV", "methods_and_checks": ["A threshold is the least energy that an electron has to bring for the parts at rest, with no barrier or resonance calculated, and a negative one means that the step gives out energy. Single points in PySCF, in a triple-zeta basis with diffuse functions (quadruple zeta for CCSD(T)), on ωB97X-D3(BJ) structures, with a shared spin–orbit shift and, unless the value is vertical, zero-point energy. A member may never have been made. Each ion has the lowest form that any start reached. Other isomers weren't searched for, and may lie lower. The check that follows covers only the members that are marked as within it. On 16 measured thresholds of dissociative ionisation (of halomethanes, three hydrides and three carbonyls), ωB97M-V is off by a mean of 0.25 eV (2.1%), which passes the limit of 3% that was set beforehand, as do its trends."], "members": [{"member": "e⁻ + SnH3(OH) → SnH2(OH)⁺ + H + 2 e⁻ (X = H)", "ωB97M-V": 10.59, "PBE0-D3(BJ)": 10.51, "r²SCAN-D4": 10.58, "B2GP-PLYP-D3(BJ)": 10.51, "CCSD(T)": 10.64}, {"member": "e⁻ + SnMe3(OH) → SnMe2(OH)⁺ + CH3 + 2 e⁻ (X = Me)", "ωB97M-V": 9.55, "PBE0-D3(BJ)": 9.43, "r²SCAN-D4": 9.31, "B2GP-PLYP-D3(BJ)": 9.45, "CCSD(T)": 9.6}, {"member": "e⁻ + SnF3(OH) → SnF2(OH)⁺ + F + 2 e⁻ (X = F)", "ωB97M-V": 13.99, "PBE0-D3(BJ)": 13.86, "r²SCAN-D4": 13.99, "B2GP-PLYP-D3(BJ)": 13.98, "CCSD(T)": 14.09}, {"member": "e⁻ + SnCl3(OH) → SnCl2(OH)⁺ + Cl + 2 e⁻ (X = Cl)", "ωB97M-V": 12.09, "PBE0-D3(BJ)": 12.03, "r²SCAN-D4": 12.09, "B2GP-PLYP-D3(BJ)": 12.02, "CCSD(T)": 12.1}], "agreement": {"margin": 0.05, "all methods": {"on_each_member's_sign": {"agree": 4, "disagree": 0}, "on_each_pair's_order": {"agree": 6, "disagree": 0}}, "PBE0-D3(BJ) against ωB97M-V": {"on_each_member's_sign": {"agree": 4, "disagree": 0}, "on_each_pair's_order": {"agree": 6, "disagree": 0}, "mean_difference": -0.0975, "mean_absolute_difference_as_percent_of_the_mean_size": 0.8, "mean_absolute_difference_in_changes_between_members_as_percent_of_their_mean_size": 1.7}, "r²SCAN-D4 against ωB97M-V": {"on_each_member's_sign": {"agree": 4, "disagree": 0}, "on_each_pair's_order": {"agree": 6, "disagree": 0}, "mean_difference": -0.0625, "mean_absolute_difference_as_percent_of_the_mean_size": 0.5, "mean_absolute_difference_in_changes_between_members_as_percent_of_their_mean_size": 4.9}, "B2GP-PLYP-D3(BJ) against ωB97M-V": {"on_each_member's_sign": {"agree": 4, "disagree": 0}, "on_each_pair's_order": {"agree": 6, "disagree": 0}, "mean_difference": -0.065, "mean_absolute_difference_as_percent_of_the_mean_size": 0.6, "mean_absolute_difference_in_changes_between_members_as_percent_of_their_mean_size": 1.9}, "CCSD(T) against ωB97M-V": {"on_each_member's_sign": {"agree": 4, "disagree": 0}, "on_each_pair's_order": {"agree": 6, "disagree": 0}, "mean_difference": 0.0525, "mean_absolute_difference_as_percent_of_the_mean_size": 0.5, "mean_absolute_difference_in_changes_between_members_as_percent_of_their_mean_size": 1.8}}}, {"quantity": "the threshold at 0 K of dissociative attachment, with the electron on what remains, in eV", "methods_and_checks": ["A threshold is the least energy that an electron has to bring for the parts at rest, with no barrier or resonance calculated, and a negative one means that the step gives out energy. Single points in PySCF, in a triple-zeta basis with diffuse functions (quadruple zeta for CCSD(T)), on ωB97X-D3(BJ) structures, with a shared spin–orbit shift and, unless the value is vertical, zero-point energy. A member may never have been made. Each ion has the lowest form that any start reached. Other isomers weren't searched for, and may lie lower. Thresholds of attachment aren't checked against measurements."], "members": [{"member": "e⁻ + SnH3(OH) → SnH2(OH)⁻ + H (X = H)", "ωB97M-V": 1.07, "PBE0-D3(BJ)": 1.02, "r²SCAN-D4": 1.01, "B2GP-PLYP-D3(BJ)": 1.03, "CCSD(T)": 1.07}, {"member": "e⁻ + SnMe3(OH) → SnMe2(OH)⁻ + CH3 (X = Me)", "ωB97M-V": 1.06, "PBE0-D3(BJ)": 1.07, "r²SCAN-D4": 0.84, "B2GP-PLYP-D3(BJ)": 1.0, "CCSD(T)": 1.04}, {"member": "e⁻ + SnF3(OH) → SnF2(OH)⁻ + F (X = F)", "ωB97M-V": 0.85, "PBE0-D3(BJ)": 0.84, "r²SCAN-D4": 0.96, "B2GP-PLYP-D3(BJ)": 0.8, "CCSD(T)": 0.97}, {"member": "e⁻ + SnCl3(OH) → SnCl2(OH)⁻ + Cl (X = Cl)", "ωB97M-V": -0.22, "PBE0-D3(BJ)": -0.17, "r²SCAN-D4": -0.17, "B2GP-PLYP-D3(BJ)": -0.31, "CCSD(T)": -0.22}], "agreement": {"margin": 0.05, "all methods": {"on_each_member's_sign": {"agree": 4, "disagree": 0}, "on_each_pair's_order": {"agree": 3, "disagree": 1, "too_close_to_tell": 2}}, "PBE0-D3(BJ) against ωB97M-V": {"on_each_member's_sign": {"agree": 4, "disagree": 0}, "on_each_pair's_order": {"agree": 5, "disagree": 0, "too_close_to_tell": 1}, "mean_difference": 0.0, "mean_absolute_difference_as_percent_of_the_mean_size": 3.8, "mean_absolute_difference_in_changes_between_members_as_percent_of_their_mean_size": 7.8}, "r²SCAN-D4 against ωB97M-V": {"on_each_member's_sign": {"agree": 4, "disagree": 0}, "on_each_pair's_order": {"agree": 3, "disagree": 1, "too_close_to_tell": 2}, "mean_difference": -0.03, "mean_absolute_difference_as_percent_of_the_mean_size": 13.8, "mean_absolute_difference_in_changes_between_members_as_percent_of_their_mean_size": 27.0}, "B2GP-PLYP-D3(BJ) against ωB97M-V": {"on_each_member's_sign": {"agree": 4, "disagree": 0}, "on_each_pair's_order": {"agree": 5, "disagree": 0, "too_close_to_tell": 1}, "mean_difference": -0.06, "mean_absolute_difference_as_percent_of_the_mean_size": 7.5, "mean_absolute_difference_in_changes_between_members_as_percent_of_their_mean_size": 3.9}, "CCSD(T) against ωB97M-V": {"on_each_member's_sign": {"agree": 4, "disagree": 0}, "on_each_pair's_order": {"agree": 5, "disagree": 0, "too_close_to_tell": 1}, "mean_difference": 0.025, "mean_absolute_difference_as_percent_of_the_mean_size": 4.4, "mean_absolute_difference_in_changes_between_members_as_percent_of_their_mean_size": 10.3}}}]}